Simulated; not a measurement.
{"subject": "Diffusion of Zr along the Σ7 (321)[-111] symmetric tilt boundary of Cu (fcc)", "series": ["Solutes and the host's own atoms diffusing along the Σ7 (321)[-111] symmetric tilt boundary of Cu (fcc), in which the moving element changes", "Diffusion of Zr along grain boundaries of Cu (fcc), in which the boundary changes", "Diffusion of Zr along the Σ7 (321)[-111] symmetric tilt boundary of metals, in which the host changes"], "method": "Plane-wave PAW r²SCAN, at a cutoff of 450 eV, with no spin–orbit coupling, zero-point energy, tunnelling or entropy. The periodic cell has 200 sites and one defect, 9.1 Å from its images. Its size is fixed, as are the atoms at its second boundary, 12.2 Å away. The perfect crystal's cell has 108 sites, and meshes that are about as dense. A learned potential proposed the defect's forms and the hops between them, some of several atoms at once, within about 4.5 Å of the boundary. An optimiser of ours then relaxed on r²SCAN's forces the forms that might be lowest, and the forms and saddles of the lowest routes, aiming at 0.03 eV/Å, on 4 k-points and with a Gaussian smearing of 0.25 eV. Those runs had no spin. It passed by those of the host's hops that the potential, corrected by the case's DFT results, put about 0.3 eV or more under their route's top. Hops in which atoms pass from site to site in a ring round the cell were left out. Each relaxed hop was traced from end to end, in steps that move no atom by more than about 1 Å, so a short one may have no points but its ends and its top. No frequencies were calculated. Each energy is a single point on 26 k-points, with a search for lower electronic states, extrapolated from a smearing of 0.15 eV. There the program solves a few k-points and interpolates to the rest, and the search's trials take a coarser mesh. The other methods are such single points on r²SCAN's deciding structures, on 26 k-points, scaled to their own volume of Cu: PBEsol (360 eV, lengths × 0.9964) and RPBE (360 eV, lengths × 1.0269). Lengths, charges and moments are r²SCAN's. A route is a chain of hops that carries Zr on without end, at least partly along the named direction, and its migration barrier is its highest point over that defect's lowest form. A guest and its vacancy or extra atom travel together, within about half the cell's width, so routes on which they part are left out. Each activation energy counts from the lowest state in its own cell, so where the boundary binds the mover it can have a higher one than the crystal and still carry more. An activation energy adds the cost of forming that defect from the lowest state of Zr in the same cell, with the host's atoms taken from or given to the perfect crystal.", "known_errors": "In random cases without a gap, a second search, twice as hard and on another potential, changed the easiest direction's value by 0.03 eV on average (2% of the mean value), and by over 0.1 eV in 4 of 32, and the other direction's by 0.02 eV on average (1% of the mean value), and by over 0.1 eV in 3 of 32. In tests, mostly of metals' grain boundaries, a new search in a cell of about twice the area changed the easiest direction's value by 0.15 eV on average (8% of the mean value), and by over 0.1 eV in 7 of 12, and the other direction's by 0.13 eV on average (6% of the mean value), and by over 0.1 eV in 3 of 11. One ordered boundary or interface at 0 K isn't a real one, which is more disordered and has many routes.", "lab_check": "This sort missed its lab check, of activation energies in metals. Differences between guests in one metal were off by 0.41 eV, or 148% of their measured size. Differences between metals' self-diffusion were off by 0.50 eV, or 54% of their measured size. Most guests' measurements are of the triple product, which includes segregation, and were compared with the route's top over the guest in the perfect crystal. The median of three of our higher-energy boundaries stood for a polycrystal. Each was taken in its easiest direction, though a real polycrystal needs the harder ones too.", "clean_boundary": {"method": "r²SCAN", "crystal": "fcc", "sigma": 7, "disorientation_deg": 38.21, "energy_J_m2": 0.951, "excess_volume_A": 0.25, "work_of_separation_J_m2": 2.79, "roomiest_hole_radius_A": 1.97, "roomiest_hole_radius_in_the_bulk_A": 1.79, "repeat_in_coincidence_cells": 1, "found_by": "A search of 1,609 trials on interatomic potentials, ranked by the learned PET-MAD, varied the grains' slide, the boundary's number of atoms and its repeat, at the crystal's composition. r²SCAN relaxed the lowest candidates, and this is the lowest of those that ended soundly, or the simplest that ties with it."}, "in_the_perfect_crystal": [{"defect": "Zr on a site", "searched": {"PET-MAD": {"starts": 5, "forms": 1}, "r²SCAN": {"forms": 1}}, "forms": [{"form": "A", "Zr": {"neighbours_A": {"Cu": [2.63, 2.63, 2.63, 2.63, 2.63, 2.63, 2.63, 2.63, 2.63, 2.63, 2.64, 2.64]}, "next_atom_beyond_those_A": 3.56, "Voronoi_volume_A3": 12.9, "from_the_nearest_Cu_site_A": 0.0, "Bader_charge_e": 1.51}, "over_the_lowest_form_eV": {"r²SCAN": 0.0}}], "lowest_form_over_the_lowest_state_of_Zr_here_eV": {"r²SCAN": 0.0, "PBEsol": 0.0, "RPBE": 0.0}}, {"defect": "Zr in place of Cu, with one Cu vacancy", "searched": {"PET-MAD": {"starts": 20, "forms": 6, "paths": 9}, "r²SCAN": {"forms": 2, "paths": 2}}, "forms": [{"form": "A", "Zr": {"neighbours_A": {"Cu": [2.57, 2.57, 2.57, 2.57, 2.64, 2.64, 2.74, 2.74, 2.74, 2.74, 2.83]}, "next_atom_beyond_those_A": 3.25, "Voronoi_volume_A3": 14.6, "from_the_nearest_Cu_site_A": 0.35, "Bader_charge_e": 1.55}, "emptiest_Cu_site_before_it_was_emptied": {"neighbours_A": {"Cu": [2.53, 2.53, 2.53, 2.53, 2.53, 2.53, 2.53, 2.53, 2.53, 2.53, 2.53, 2.53]}, "next_atom_beyond_those_A": 3.58, "Voronoi_volume_A3": 11.4}, "nearest_atom_to_that_site_now_A": 2.18, "Zr_to_that_A": 2.18, "over_the_lowest_form_eV": {"r²SCAN": 0.0}}, {"form": "B", "Zr": {"neighbours_A": {"Cu": [2.62, 2.63, 2.63, 2.63, 2.63, 2.63, 2.63, 2.64, 2.64, 2.64, 2.65, 2.65]}, "next_atom_beyond_those_A": 3.54, "Voronoi_volume_A3": 12.9, "from_the_nearest_Cu_site_A": 0.03, "Bader_charge_e": 1.51}, "emptiest_Cu_site_before_it_was_emptied": {"neighbours_A": {"Cu": [2.53, 2.53, 2.53, 2.53, 2.53, 2.53, 2.53, 2.53, 2.53, 2.53, 2.53, 2.53]}, "next_atom_beyond_those_A": 3.58, "Voronoi_volume_A3": 11.4}, "nearest_atom_to_that_site_now_A": 2.42, "Zr_to_that_A": 4.36, "over_the_lowest_form_eV": {"r²SCAN": 0.24}}], "lowest_form_over_the_lowest_state_of_Zr_here_eV": {"r²SCAN": 0.86, "PBEsol": 0.96, "RPBE": 0.81}, "main_hops": [{"hop": 1, "between_forms": ["A", "A"], "atoms_that_move_A": [["Zr", 1.84]], "Zr_at_the_top": {"neighbours_A": {"Cu": [2.49, 2.49, 2.5, 2.5, 2.8, 2.81, 2.81, 2.81]}, "next_atom_beyond_those_A": 3.27, "Voronoi_volume_A3": 15.7, "Bader_charge_e": 1.59}, "top_over_its_two_ends_eV": {"r²SCAN": [0.28, 0.28]}, "top_over_the_lowest_form_eV": {"r²SCAN": 0.28}}, {"hop": 2, "between_forms": ["A", "B"], "atoms_that_move_A": [["Cu", 2.4]], "Cu_at_the_top": {"neighbours_A": {"Cu": [2.33, 2.34, 2.35, 2.35]}, "next_atom_beyond_those_A": 2.7, "Voronoi_volume_A3": 14.4, "Bader_charge_e": -0.0}, "top_over_its_two_ends_eV": {"r²SCAN": [0.7, 0.45]}, "top_over_the_lowest_form_eV": {"r²SCAN": 0.7}}], "lowest_route_in_any_direction": {"hops_in_a_repeat": 7, "repeat_A": 2.53, "highest_hop": 2, "migration_barrier_eV": {"r²SCAN": 0.7, "PBEsol": 0.71, "RPBE": 0.58}}}, {"defect": "Zr as an interstitial, or on a site beside an interstitial Cu atom", "not_calculated": "The learned potential put this defect's forms, and any routes that it found, over 1 eV above another's."}], "at_the_boundary": [{"defect": "Zr on a site", "searched": {"PET-MAD": {"starts": 35, "forms": 19}, "r²SCAN": {"forms": 1}}, "forms": [{"form": "A", "Zr": {"height_A": 0.57, "neighbours_A": {"Cu": [2.62, 2.65, 2.69, 2.7, 2.71, 2.73, 2.74, 2.74, 2.76, 2.96, 2.98, 3.01, 3.02, 3.16, 3.28, 3.28]}, "next_atom_beyond_those_A": 3.86, "Voronoi_volume_A3": 14.8, "from_the_nearest_Cu_site_A": 0.26, "Bader_charge_e": 1.62}, "over_the_lowest_form_eV": {"r²SCAN": 0.0}}], "lowest_form_over_the_lowest_state_of_Zr_here_eV": {"r²SCAN": 0.0, "PBEsol": 0.0, "RPBE": 0.0}}, {"defect": "Zr in place of Cu, with one Cu vacancy", "searched": {"PET-MAD": {"starts": 292, "forms": 217, "paths": 180}, "r²SCAN": {"forms": 9, "paths": 6, "further_tops_looked_at": 4}}, "forms": [{"form": "A", "Zr": {"height_A": 0.52, "neighbours_A": {"Cu": [2.61, 2.63, 2.76, 2.76, 2.78, 2.8, 2.82, 2.83, 2.88, 2.88, 2.89, 2.91, 3.06, 3.09]}, "next_atom_beyond_those_A": 3.52, "Voronoi_volume_A3": 15.5, "from_the_nearest_Cu_site_A": 0.44, "Bader_charge_e": 1.62}, "emptiest_Cu_site_before_it_was_emptied": {"height_A": 0.41, "neighbours_A": {"Cu": [2.31, 2.35, 2.36, 2.4, 2.44, 2.45, 2.46, 2.48, 2.61, 2.81]}, "next_atom_beyond_those_A": 3.28, "Voronoi_volume_A3": 11.3}, "nearest_atom_to_that_site_now_A": 1.99, "Zr_to_that_A": 2.11, "over_the_lowest_form_eV": {"r²SCAN": 0.0}}, {"form": "B", "Zr": {"height_A": 0.83, "neighbours_A": {"Cu": [2.52, 2.54, 2.62, 2.71, 2.78, 2.79, 2.83, 2.83, 2.93, 3.02, 3.05]}, "next_atom_beyond_those_A": 3.17, "Voronoi_volume_A3": 15.8, "from_the_nearest_Cu_site_A": 0.66, "Bader_charge_e": 1.63}, "emptiest_Cu_site_before_it_was_emptied": {"height_A": 0.66, "neighbours_A": {"Cu": [2.36, 2.43, 2.44, 2.45, 2.45, 2.5, 2.51, 2.51, 2.61, 2.69, 2.82]}, "next_atom_beyond_those_A": 3.4, "Voronoi_volume_A3": 11.8}, "nearest_atom_to_that_site_now_A": 1.8, "Zr_to_that_A": 1.85, "host_atoms_well_off_their_sites": 1, "over_the_lowest_form_eV": {"r²SCAN": 0.81}}, {"form": "C", "Zr": {"height_A": 0.44, "neighbours_A": {"Cu": [2.42, 2.56, 2.58, 2.6, 2.7, 2.7, 2.74, 2.77, 2.81, 2.82]}, "next_atom_beyond_those_A": 3.31, "Voronoi_volume_A3": 14.7, "from_the_nearest_Cu_site_A": 0.39, "Bader_charge_e": 1.52}, "emptiest_Cu_site_before_it_was_emptied": {"height_A": 0.41, "neighbours_A": {"Cu": [2.31, 2.35, 2.36, 2.4, 2.44, 2.45, 2.46, 2.48, 2.61, 2.81]}, "next_atom_beyond_those_A": 3.28, "Voronoi_volume_A3": 11.3}, "nearest_atom_to_that_site_now_A": 2.09, "Zr_to_that_A": 2.27, "over_the_lowest_form_eV": {"r²SCAN": 1.37}}], "lowest_form_over_the_lowest_state_of_Zr_here_eV": {"r²SCAN": 0.1, "PBEsol": 0.13, "RPBE": 0.12}, "main_hops": [{"hop": 1, "between_forms": ["one that isn't listed", "C"], "atoms_that_move_A": [["Cu", 1.99], ["Cu", 1.86], ["Zr", 1.29], ["Cu", 0.95], ["Cu", 0.82]], "Zr_at_the_top": {"height_A": 0.48, "neighbours_A": {"Cu": [2.46, 2.55, 2.66, 2.67, 2.75, 2.76, 2.77, 2.79, 2.82, 3.03]}, "next_atom_beyond_those_A": 3.17, "Voronoi_volume_A3": 15.4, "Bader_charge_e": 1.58}, "top_over_the_lowest_form_eV": {"r²SCAN": 1.63}}, {"hop": 2, "between_forms": ["B", "C"], "atoms_that_move_A": [["Cu", 2.37], ["Zr", 1.85], ["Cu", 1.06]], "Zr_at_the_top": {"height_A": 0.75, "neighbours_A": {"Cu": [2.45, 2.52, 2.56, 2.59, 2.69, 2.7, 2.73, 2.77, 2.79, 2.93]}, "next_atom_beyond_those_A": 3.11, "Voronoi_volume_A3": 14.6, "Bader_charge_e": 1.52}, "top_over_its_two_ends_eV": {"r²SCAN": [0.85, 0.29]}, "top_over_the_lowest_form_eV": {"r²SCAN": 1.66}}], "lowest_route_along_[-111]": {"hops_in_a_repeat": 7, "repeat_A": {"[-111]": 2.06, "[1-45]": 3.86}, "highest_hop": 2, "migration_barrier_eV": {"r²SCAN": 1.66, "PBEsol": 1.66, "RPBE": 1.42}}, "lowest_route_along_[1-45]": {"hops_in_a_repeat": 7, "repeat_A": {"[-111]": 2.06, "[1-45]": 3.86}, "highest_hop": 2, "migration_barrier_eV": {"r²SCAN": 1.66, "PBEsol": 1.66, "RPBE": 1.42}}}, {"defect": "Zr as an interstitial, or on a site beside an interstitial Cu atom", "searched": {"PET-MAD": {"starts": 248, "forms": 83, "paths": 445}, "r²SCAN": {"forms": 14, "paths": 8, "further_tops_looked_at": 6}}, "forms": [{"form": "A", "Zr": {"height_A": 0.54, "neighbours_A": {"Cu": [2.61, 2.67, 2.71, 2.71, 2.72, 2.73, 2.74, 2.75, 2.76, 2.98, 3.0, 3.03, 3.04, 3.14, 3.23, 3.26]}, "next_atom_beyond_those_A": 3.91, "Voronoi_volume_A3": 14.9, "from_the_nearest_Cu_site_A": 0.28, "Bader_charge_e": 1.62}, "Cu_atom_farthest_off_a_site": {"height_A": 0.64, "neighbours_A": {"Cu": [2.2, 2.3, 2.31, 2.41, 2.42, 2.47, 2.49, 2.52, 2.6, 2.63]}, "next_atom_beyond_those_A": 3.19, "Voronoi_volume_A3": 10.9, "from_the_nearest_Cu_site_A": 1.49}, "Zr_to_that_A": 5.48, "host_atoms_well_off_their_sites": 2, "over_the_lowest_form_eV": {"r²SCAN": 0.0}}, {"form": "B", "Zr": {"height_A": 0.54, "neighbours_A": {"Cu": [2.61, 2.69, 2.7, 2.7, 2.72, 2.74, 2.75, 2.75, 2.76, 3.0, 3.01, 3.04, 3.04, 3.14, 3.25, 3.27]}, "next_atom_beyond_those_A": 3.93, "Voronoi_volume_A3": 15.0, "from_the_nearest_Cu_site_A": 0.29, "Bader_charge_e": 1.62}, "Cu_atom_farthest_off_a_site": {"height_A": 0.64, "neighbours_A": {"Cu": [2.2, 2.29, 2.33, 2.41, 2.42, 2.46, 2.49, 2.5, 2.6, 2.6]}, "next_atom_beyond_those_A": 3.19, "Voronoi_volume_A3": 10.8, "from_the_nearest_Cu_site_A": 1.49}, "Zr_to_that_A": 4.59, "host_atoms_well_off_their_sites": 2, "over_the_lowest_form_eV": {"r²SCAN": 0.02}}, {"form": "C", "Zr": {"height_A": 0.54, "neighbours_A": {"Cu": [2.63, 2.65, 2.68, 2.7, 2.73, 2.74, 2.74, 2.75, 2.77, 2.99, 3.0, 3.03, 3.03, 3.12, 3.21, 3.31]}, "next_atom_beyond_those_A": 3.88, "Voronoi_volume_A3": 14.9, "from_the_nearest_Cu_site_A": 0.28, "Bader_charge_e": 1.62}, "Cu_atom_farthest_off_a_site": {"height_A": 0.65, "neighbours_A": {"Cu": [2.2, 2.3, 2.31, 2.42, 2.43, 2.46, 2.49, 2.5, 2.6, 2.68]}, "next_atom_beyond_those_A": 3.15, "Voronoi_volume_A3": 10.9, "from_the_nearest_Cu_site_A": 1.49}, "Zr_to_that_A": 4.54, "host_atoms_well_off_their_sites": 2, "over_the_lowest_form_eV": {"r²SCAN": 0.04}}, {"form": "D", "Zr": {"height_A": 0.58, "neighbours_A": {"Cu": [2.52, 2.63, 2.64, 2.65, 2.67, 2.67, 2.67, 2.69, 2.7, 2.73, 2.9, 2.97]}, "next_atom_beyond_those_A": 3.47, "Voronoi_volume_A3": 14.2, "from_the_nearest_Cu_site_A": 0.1, "Bader_charge_e": 1.54}, "Cu_atom_farthest_off_a_site": {"height_A": 0.66, "neighbours_A": {"Cu": [2.23, 2.27, 2.38, 2.39, 2.41, 2.42, 2.46, 2.46], "Zr": [2.67]}, "next_atom_beyond_those_A": 2.99, "Voronoi_volume_A3": 11.1, "from_the_nearest_Cu_site_A": 1.54}, "Zr_to_that_A": 2.67, "host_atoms_well_off_their_sites": 1, "over_the_lowest_form_eV": {"r²SCAN": 0.93}}, {"form": "E", "Zr": {"height_A": 0.92, "neighbours_A": {"Cu": [2.49, 2.53, 2.61, 2.64, 2.64, 2.74, 2.77, 2.77, 2.78, 2.91, 3.04, 3.08, 3.09, 3.1]}, "next_atom_beyond_those_A": 3.47, "Voronoi_volume_A3": 14.4, "from_the_nearest_Cu_site_A": 0.74, "Bader_charge_e": 1.59}, "Cu_atom_farthest_off_a_site": {"height_A": 0.45, "neighbours_A": {"Cu": [2.27, 2.28, 2.29, 2.33, 2.36, 2.37, 2.55, 2.63, 2.71], "Zr": [2.53]}, "next_atom_beyond_those_A": 3.26, "Voronoi_volume_A3": 10.7, "from_the_nearest_Cu_site_A": 1.76}, "Zr_to_that_A": 2.53, "host_atoms_well_off_their_sites": 2, "over_the_lowest_form_eV": {"r²SCAN": 1.42}}], "lowest_form_over_the_lowest_state_of_Zr_here_eV": {"r²SCAN": 0.38, "PBEsol": 0.42, "RPBE": 0.36}, "main_hops": [{"hop": 1, "between_forms": ["one that isn't listed", "one that isn't listed"], "atoms_that_move_A": [["Cu", 2.36], ["Cu", 2.19], ["Zr", 2.11], ["Cu", 1.91], ["Cu", 0.84]], "Zr_at_the_top": {"height_A": 0.52, "neighbours_A": {"Cu": [2.54, 2.57, 2.61, 2.67, 2.71, 2.72, 2.77, 2.79, 2.9, 2.97, 3.07, 3.1]}, "next_atom_beyond_those_A": 3.21, "Voronoi_volume_A3": 15.0, "Bader_charge_e": 1.6}, "top_over_the_lowest_form_eV": {"r²SCAN": 1.5}}, {"hop": 2, "between_forms": ["D", "E"], "atoms_that_move_A": [["Cu", 1.93], ["Cu", 1.9], ["Zr", 1.9], ["Cu", 0.9]], "Zr_at_the_top": {"height_A": 0.91, "neighbours_A": {"Cu": [2.42, 2.55, 2.65, 2.68, 2.69, 2.75, 2.78, 2.84, 2.85, 2.97, 3.01]}, "next_atom_beyond_those_A": 3.2, "Voronoi_volume_A3": 15.1, "Bader_charge_e": 1.61}, "top_over_its_two_ends_eV": {"r²SCAN": [0.61, 0.12]}, "top_over_the_lowest_form_eV": {"r²SCAN": 1.54}}], "lowest_route_along_[-111]": {"hops_in_a_repeat": 8, "repeat_A": {"[-111]": 2.06, "[1-45]": 3.86}, "highest_hop": 2, "migration_barrier_eV": {"r²SCAN": 1.54, "PBEsol": 1.61, "RPBE": 1.36}}, "lowest_route_along_[1-45]": {"hops_in_a_repeat": 8, "repeat_A": {"[-111]": 2.06, "[1-45]": 3.86}, "highest_hop": 2, "migration_barrier_eV": {"r²SCAN": 1.54, "PBEsol": 1.61, "RPBE": 1.36}}}], "result": {"in the perfect crystal": {"carried_in_r²SCAN_by": "Zr in place of Cu, with one Cu vacancy", "activation_energy_eV": {"r²SCAN": 1.56, "PBEsol": 1.67, "RPBE": 1.38}}, "along [-111]": {"carried_in_r²SCAN_by": "Zr in place of Cu, with one Cu vacancy", "activation_energy_eV": {"r²SCAN": 1.77, "PBEsol": 1.8, "RPBE": 1.54}}, "along [1-45]": {"carried_in_r²SCAN_by": "Zr in place of Cu, with one Cu vacancy", "activation_energy_eV": {"r²SCAN": 1.77, "PBEsol": 1.8, "RPBE": 1.54}}, "segregation_energy_eV_negative_if_bound": {"r²SCAN": -1.26, "PBEsol": -1.25, "RPBE": -1.03}, "easiest_top_over_the_lowest_state_in_the_perfect_crystal_eV": {"r²SCAN": 0.51, "PBEsol": 0.55, "RPBE": 0.51}, "easiest_direction_less_the_perfect_crystal_eV": {"r²SCAN": 0.21, "PBEsol": 0.13, "RPBE": 0.16}, "agreement": "The methods agree on the sign. In r²SCAN, PBEsol and RPBE the activation energy is higher along the boundary. They span 0.08 eV, or 38% of the largest.", "with_the_segregation_energy_counted": {"about": "That difference plus the segregation energy is the change in the activation energy of the flux of Zr, while it's dilute and in equilibrium with the perfect crystal. A strongly bound one soon fills its sites, and then gains less.", "easiest_direction_less_the_perfect_crystal_eV": {"r²SCAN": -1.05, "PBEsol": -1.12, "RPBE": -0.87}, "agreement": "The methods agree on the sign. In r²SCAN, PBEsol and RPBE that flux has a lower activation energy along the boundary. They span 0.25 eV, or 22% of the largest."}, "log10_rates": {"about": "The common logarithm of (kT/h) exp(−E/kT), per second, with that activation energy as E. The prefactor is assumed, and entropies and correlation are left out, so it may be off by a few powers of ten.", "at_100_C": {"easiest direction": {"r²SCAN": -11.0, "PBEsol": -11.4, "RPBE": -7.9, "spread": 3.5}, "perfect crystal": {"r²SCAN": -8.2, "PBEsol": -9.7, "RPBE": -5.7, "spread": 4.0}}, "at_400_C": {"easiest direction": {"r²SCAN": -0.1, "PBEsol": -0.3, "RPBE": 1.6, "spread": 1.9}, "perfect crystal": {"r²SCAN": 1.5, "PBEsol": 0.6, "RPBE": 2.8, "spread": 2.2}}}}, "structures": {"of": "Zr in place of Cu, with one Cu vacancy, at the boundary, relaxed in r²SCAN", "cell_A": [[8.2576, -3.8621, 0.0], [8.2576, 7.7243, 0.0], [0.0, 0.0, 24.3917]], "boundary_at_z_A": 12.2, "symbols": "Cu Cu Cu Cu Cu Cu Cu Cu Cu Cu Cu Cu Cu Cu Cu Cu Cu Cu Cu Cu Cu Cu Cu Cu Cu Cu Cu Cu Cu Cu Cu Cu Cu Cu Cu Cu Cu Cu Cu Cu Cu Cu Cu Cu Cu Cu Cu Cu Cu Cu Cu Cu Cu Cu Cu Cu Cu Cu Cu Cu Cu Cu Cu Cu Cu Cu Cu Cu Cu Cu Cu Cu Cu Cu Cu Cu Cu Cu Cu Cu Cu Cu Cu Cu Cu Cu Cu Cu Cu Cu Cu Cu Cu Cu Cu Cu Cu Cu Cu Cu Cu Cu Cu Cu Cu Cu Cu Cu Cu Cu Cu Cu Cu Cu Cu Cu Cu Cu Cu Cu Cu Cu Cu Cu Cu Cu Cu Cu Cu Cu Cu Cu Cu Cu Cu Cu Cu Cu Cu Cu Cu Cu Cu Cu Cu Cu Cu Cu Cu Cu Cu Cu Cu Cu Cu Cu Cu Cu Cu Cu Cu Cu Cu Cu Cu Cu Cu Cu Cu Cu Cu Cu Cu Cu Cu Cu Cu Cu Cu Cu Cu Cu Cu Cu Cu Cu Cu Cu Cu Cu Cu Cu Cu Cu Cu Cu Cu Cu Zr", "lowest_form_A": [[3.16, 2.96, 0.66], [1.23, 4.42, 1.05], [1.23, 1.7, 1.67], [-0.83, 3.09, 1.84], [2.9, 2.94, 22.71], [2.79, 5.34, 23.58], [-1.18, 4.05, 23.87], [0.8, 2.63, 23.99], [9.36, 2.96, 0.66], [7.43, 4.42, 1.05], [7.43, 1.7, 1.67], [5.36, 3.09, 1.84], [9.1, 2.94, 22.71], [8.98, 5.34, 23.58], [5.01, 4.05, 23.87], [6.99, 2.63, 23.99], [7.29, 6.82, 0.66], [5.36, 8.28, 1.05], [5.36, 5.57, 1.67], [3.3, 6.95, 1.84], [7.03, 6.8, 22.71], [6.92, 9.2, 23.58], [2.94, 7.92, 23.87], [4.93, 6.49, 23.99], [13.49, 6.82, 0.66], [11.56, 8.28, 1.05], [11.56, 5.57, 1.67], [9.49, 6.95, 1.84], [13.23, 6.8, 22.71], [13.11, 9.2, 23.58], [9.14, 7.92, 23.87], [11.12, 6.49, 23.99], [3.3, 4.55, 2.5], [1.25, 5.94, 3.01], [1.21, 3.45, 3.42], [-0.84, 4.78, 3.95], [-0.84, 2.33, 4.38], [3.27, 3.73, 4.89], [1.21, 5.1, 5.38], [1.2, 2.61, 5.82], [-0.87, 3.97, 6.32], [3.26, 5.38, 6.83], [1.21, 6.77, 7.28], [1.19, 4.25, 7.77], [1.17, 1.76, 8.2], [-0.9, 3.13, 8.74], [3.23, 4.58, 9.25], [1.2, 5.96, 9.59], [1.16, 3.34, 10.15], [-0.92, 4.84, 10.51], [3.21, 3.74, 11.69], [1.18, 5.08, 11.77], [-1.12, 4.82, 12.87], [0.94, 3.33, 13.3], [0.87, 6.0, 13.87], [2.94, 4.62, 14.1], [-1.19, 3.14, 14.64], [0.86, 1.77, 15.22], [0.87, 4.27, 15.64], [2.93, 2.94, 16.16], [2.92, 5.4, 16.57], [-1.21, 3.98, 17.08], [0.85, 2.62, 17.58], [0.86, 5.11, 18.01], [2.92, 3.75, 18.52], [-1.21, 2.35, 19.0], [0.85, 0.96, 19.47], [0.84, 3.47, 19.95], [0.85, 5.96, 20.38], [2.9, 4.59, 20.91], [-1.2, 3.16, 21.45], [0.83, 1.76, 21.8], [0.84, 4.36, 22.33], [9.49, 4.54, 2.5], [7.44, 5.94, 3.01], [7.4, 3.45, 3.42], [5.35, 4.79, 3.96], [5.36, 2.34, 4.39], [9.47, 3.72, 4.9], [7.4, 5.09, 5.36], [7.4, 2.61, 5.82], [5.33, 3.99, 6.33], [9.45, 5.37, 6.8], [7.39, 6.76, 7.26], [7.4, 4.27, 7.75], [7.37, 1.77, 8.18], [5.32, 3.16, 8.72], [9.45, 4.58, 9.28], [7.39, 5.97, 9.61], [7.37, 3.39, 10.08], [5.29, 4.84, 10.52], [5.41, 2.46, 11.44], [9.42, 3.66, 11.68], [7.42, 5.0, 11.78], [5.08, 4.83, 12.87], [7.03, 3.33, 13.32], [7.05, 6.0, 13.86], [9.11, 4.61, 14.06], [5.0, 3.18, 14.7], [7.04, 1.76, 15.23], [7.07, 4.28, 15.64], [9.13, 2.94, 16.14], [9.13, 5.38, 16.58], [5.0, 4.01, 17.08], [7.05, 2.62, 17.57], [7.06, 5.11, 18.02], [9.12, 3.75, 18.5], [4.99, 2.35, 18.99], [7.04, 0.95, 19.46], [7.04, 3.46, 19.95], [7.05, 5.96, 20.38], [9.1, 4.58, 20.9], [4.99, 3.16, 21.44], [7.02, 1.76, 21.79], [7.03, 4.36, 22.32], [7.42, 8.41, 2.5], [5.38, 9.81, 3.01], [5.34, 7.31, 3.42], [3.29, 8.64, 3.96], [3.29, 6.2, 4.4], [7.4, 7.58, 4.89], [5.34, 8.96, 5.39], [5.33, 6.48, 5.83], [3.28, 7.84, 6.35], [7.38, 9.23, 6.8], [5.32, 10.62, 7.3], [5.32, 8.13, 7.81], [5.32, 5.67, 8.22], [3.29, 7.02, 8.78], [7.34, 8.42, 9.25], [5.29, 9.81, 9.71], [5.35, 7.35, 10.32], [3.29, 8.68, 10.57], [3.35, 6.27, 11.42], [7.41, 7.38, 11.74], [5.08, 9.8, 13.6], [3.02, 8.61, 12.87], [5.13, 7.35, 12.94], [7.11, 8.43, 14.11], [2.97, 7.02, 14.65], [4.99, 5.68, 15.18], [5.03, 8.14, 15.52], [7.07, 6.79, 16.16], [7.05, 9.24, 16.58], [2.95, 7.86, 17.05], [4.99, 6.5, 17.55], [4.99, 8.98, 17.98], [7.05, 7.61, 18.52], [2.93, 6.22, 18.98], [4.98, 4.83, 19.46], [4.98, 7.33, 19.94], [4.98, 9.82, 20.37], [7.03, 8.45, 20.91], [2.93, 7.02, 21.44], [4.96, 5.63, 21.79], [4.97, 8.22, 22.32], [13.62, 8.4, 2.51], [11.57, 9.81, 3.01], [11.53, 7.31, 3.42], [9.48, 8.64, 3.95], [9.49, 6.2, 4.38], [13.59, 7.58, 4.9], [11.53, 8.96, 5.37], [11.53, 6.47, 5.83], [9.46, 7.84, 6.31], [13.57, 9.23, 6.81], [11.51, 10.64, 7.26], [11.51, 8.12, 7.75], [11.5, 5.64, 8.21], [9.44, 7.0, 8.7], [13.53, 8.43, 9.26], [11.51, 9.84, 9.57], [11.48, 7.25, 10.13], [9.39, 8.6, 10.52], [9.6, 6.21, 11.44], [13.36, 7.67, 11.68], [11.42, 9.06, 11.76], [9.28, 8.59, 12.9], [11.26, 7.17, 13.21], [11.23, 9.86, 13.9], [13.25, 8.45, 14.08], [9.15, 7.0, 14.7], [11.2, 5.63, 15.17], [11.2, 8.12, 15.62], [13.26, 6.77, 16.05], [13.23, 9.24, 16.57], [9.13, 7.86, 17.09], [11.19, 6.48, 17.54], [11.18, 8.97, 18.02], [13.24, 7.6, 18.48], [9.12, 6.22, 19.0], [11.18, 4.82, 19.44], [11.17, 7.33, 19.94], [11.17, 9.82, 20.38], [13.22, 8.44, 20.9], [9.12, 7.02, 21.45], [11.15, 5.63, 21.79], [11.17, 8.22, 22.32], [-1.04, 2.28, 11.68]], "top_of_the_easiest_route_A": [[3.16, 2.96, 0.66], [1.23, 4.42, 1.05], [1.23, 1.7, 1.67], [-0.83, 3.09, 1.84], [2.9, 2.94, 22.71], [2.79, 5.34, 23.58], [-1.18, 4.05, 23.87], [0.8, 2.63, 23.99], [9.36, 2.96, 0.66], [7.43, 4.42, 1.05], [7.43, 1.7, 1.67], [5.36, 3.09, 1.84], [9.1, 2.94, 22.71], [8.98, 5.34, 23.58], [5.01, 4.05, 23.87], [6.99, 2.63, 23.99], [7.29, 6.82, 0.66], [5.36, 8.28, 1.05], [5.36, 5.57, 1.67], [3.3, 6.95, 1.84], [7.03, 6.8, 22.71], [6.92, 9.2, 23.58], [2.94, 7.92, 23.87], [4.93, 6.49, 23.99], [13.49, 6.82, 0.66], [11.56, 8.28, 1.05], [11.56, 5.57, 1.67], [9.49, 6.95, 1.84], [13.23, 6.8, 22.71], [13.11, 9.2, 23.58], [9.14, 7.92, 23.87], [11.12, 6.49, 23.99], [3.31, 4.54, 2.5], [1.27, 5.93, 3.01], [1.24, 3.43, 3.42], [-0.8, 4.76, 3.94], [-0.8, 2.31, 4.37], [3.32, 3.69, 4.88], [1.27, 5.06, 5.38], [1.27, 2.57, 5.81], [-0.79, 3.94, 6.3], [3.35, 5.33, 6.79], [1.3, 6.7, 7.32], [1.3, 4.21, 7.76], [1.28, 1.7, 8.17], [-0.77, 3.08, 8.65], [3.38, 4.5, 9.19], [1.36, 5.83, 9.77], [1.34, 3.3, 10.1], [-0.7, 4.72, 10.45], [-0.73, 2.3, 11.06], [3.55, 3.66, 11.5], [1.4, 3.94, 12.39], [0.94, 6.05, 13.67], [3.0, 4.78, 14.02], [-1.4, 3.13, 15.07], [0.71, 1.88, 15.2], [0.82, 4.33, 15.46], [2.84, 3.01, 16.14], [2.85, 5.46, 16.55], [-1.28, 4.09, 17.2], [0.78, 2.7, 17.55], [0.81, 5.18, 17.96], [2.86, 3.8, 18.5], [-1.27, 2.4, 19.04], [0.8, 1.0, 19.45], [0.8, 3.51, 19.93], [0.82, 5.99, 20.36], [2.87, 4.61, 20.9], [-1.22, 3.18, 21.45], [0.81, 1.79, 21.78], [0.83, 4.37, 22.32], [9.5, 4.53, 2.5], [7.46, 5.93, 3.0], [7.44, 3.43, 3.41], [5.39, 4.76, 3.94], [5.4, 2.31, 4.38], [9.52, 3.68, 4.9], [7.46, 5.05, 5.36], [7.47, 2.58, 5.81], [5.41, 3.94, 6.31], [9.53, 5.31, 6.8], [7.47, 6.7, 7.24], [7.49, 4.21, 7.76], [7.5, 1.74, 8.17], [5.44, 3.08, 8.7], [9.54, 4.47, 9.25], [7.51, 5.9, 9.62], [7.51, 3.3, 10.14], [5.47, 4.76, 10.49], [5.59, 2.25, 11.32], [9.5, 3.59, 11.67], [7.52, 5.04, 11.84], [5.18, 4.79, 12.85], [7.02, 3.21, 13.24], [6.99, 6.11, 13.84], [9.04, 4.69, 13.98], [4.92, 3.24, 14.7], [6.96, 1.82, 15.25], [7.0, 4.33, 15.58], [9.05, 2.98, 16.05], [9.02, 5.45, 16.52], [4.93, 4.06, 17.08], [6.99, 2.7, 17.57], [6.98, 5.16, 18.0], [9.05, 3.79, 18.47], [4.93, 2.4, 18.99], [7.0, 1.02, 19.49], [7.0, 3.51, 19.95], [7.0, 5.97, 20.4], [9.06, 4.61, 20.9], [4.97, 3.18, 21.44], [7.0, 1.79, 21.8], [7.02, 4.37, 22.34], [7.44, 8.4, 2.5], [5.4, 9.79, 3.0], [5.37, 7.29, 3.41], [3.32, 8.61, 3.94], [3.34, 6.17, 4.38], [7.45, 7.55, 4.88], [5.39, 8.91, 5.36], [5.4, 6.43, 5.8], [3.34, 7.79, 6.32], [7.46, 9.18, 6.77], [5.4, 10.56, 7.25], [5.4, 8.06, 7.75], [5.43, 5.6, 8.18], [3.36, 6.93, 8.75], [7.45, 8.33, 9.18], [5.4, 9.75, 9.59], [5.41, 7.19, 10.19], [3.36, 8.58, 10.54], [3.38, 6.14, 11.42], [7.47, 7.51, 11.71], [5.49, 8.97, 11.85], [3.02, 8.72, 12.86], [4.88, 7.17, 13.21], [4.88, 10.07, 13.84], [6.92, 8.6, 14.02], [2.88, 7.15, 14.7], [4.94, 5.73, 15.21], [4.93, 8.25, 15.59], [6.98, 6.86, 16.14], [6.96, 9.23, 16.73], [2.85, 7.93, 17.06], [4.92, 6.56, 17.56], [4.89, 9.02, 18.04], [6.98, 7.62, 18.56], [2.87, 6.26, 18.98], [4.93, 4.86, 19.45], [4.92, 7.36, 19.96], [4.93, 9.84, 20.4], [7.0, 8.47, 20.93], [2.9, 7.04, 21.44], [4.93, 5.64, 21.8], [4.95, 8.23, 22.34], [13.63, 8.4, 2.5], [11.59, 9.79, 3.0], [11.56, 7.29, 3.41], [9.51, 8.62, 3.94], [9.53, 6.16, 4.37], [13.64, 7.55, 4.88], [11.59, 8.92, 5.36], [11.59, 6.42, 5.8], [9.53, 7.79, 6.29], [13.67, 9.18, 6.8], [11.6, 10.57, 7.24], [11.61, 8.05, 7.72], [11.59, 5.56, 8.19], [9.53, 6.94, 8.67], [13.67, 8.35, 9.21], [11.64, 9.73, 9.55], [11.53, 7.19, 10.08], [9.51, 8.55, 10.53], [9.62, 6.14, 11.29], [13.4, 7.47, 11.58], [11.56, 9.03, 11.8], [9.07, 9.1, 12.82], [10.95, 7.26, 13.17], [11.01, 10.11, 13.82], [13.03, 8.64, 13.98], [8.99, 7.19, 14.6], [11.04, 5.75, 15.17], [11.06, 8.25, 15.56], [13.05, 6.86, 16.22], [13.15, 9.3, 16.58], [9.04, 7.91, 17.07], [11.06, 6.54, 17.57], [11.11, 9.02, 18.0], [13.16, 7.66, 18.55], [9.05, 6.25, 18.99], [11.11, 4.86, 19.46], [11.11, 7.36, 19.96], [11.14, 9.85, 20.37], [13.19, 8.48, 20.93], [9.09, 7.04, 21.44], [11.12, 5.64, 21.8], [11.14, 8.23, 22.33], [-1.03, 4.31, 12.95]]}, "run_times": ["search for forms and paths on the learned potential PET-MAD, 27 runs (107 to 201 atoms): 2 to 5,293 s each on 8 vCPUs (AMD EPYC, AMD EPYC 9755).", "search for forms and paths on the learned potential PET-MAD, 2 runs (199 to 201 atoms): 6,397 to 7,478 s each on 16 vCPUs (AMD EPYC 9755).", "force constants on the learned potential PET-MAD, from which DFT's optimiser starts, 16 runs (199 to 201 atoms): 73 to 487 s each on 8 vCPUs (AMD EPYC 9755).", "r²SCAN relaxations of forms, paths and saddles in the DFT code, 22 runs (199 to 201 atoms): 9 to 105 s each on one H100.", "r²SCAN single point, with a search for lower electronic states, in the DFT code, 15 runs (108 to 201 atoms): 33 to 94 s each on one H100.", "PBEsol stresses of the perfect crystal, for its lattice, in the DFT code (1 atoms): 4 s on 16 vCPUs (AMD EPYC).", "PBEsol single point, with a search for lower electronic states, in the DFT code, 9 runs (199 to 201 atoms): 31 to 47 s each on one H100.", "RPBE stresses of the perfect crystal, for its lattice, in the DFT code (1 atoms): 5 s on 16 vCPUs (AMD EPYC).", "RPBE single point, with a search for lower electronic states, in the DFT code, 8 runs (199 to 201 atoms): 36 to 48 s each on one H100.", "RPBE single point, with a search for lower electronic states, in the DFT code (200 atoms): 35 s on one H200.", "r²SCAN relaxations of forms, paths and saddles in the DFT code, 5 runs (107 to 108 atoms): 172 to 325 s each on 8 vCPUs (AMD EPYC 9755, Intel Xeon 6975P-C).", "PBEsol single point, with a search for lower electronic states, in the DFT code, 4 runs (107 to 108 atoms): 311 to 636 s each on 8 vCPUs (AMD EPYC, AMD EPYC 9755).", "RPBE single point, with a search for lower electronic states, in the DFT code, 4 runs (107 to 108 atoms): 339 to 738 s each on 8 vCPUs (AMD EPYC, AMD EPYC 9755).", "r²SCAN single point, with a search for lower electronic states, in the DFT code, 5 runs (107 to 108 atoms): 371 to 861 s each on 16 vCPUs (AMD EPYC, AMD EPYC 9755, Intel Xeon 6975P-C)."]}